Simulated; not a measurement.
{"title": "Co-reactant's ligand exchange, on α-cristobalite SiO₂(101) with 4.9 single silanols per nm²: first Sn(iPr)(NMe₂)₃ binds at O–H and loses NMe₂ as HNMe₂; and in this step H₂O replaces the grafted group's NMe₂ with OH, releasing HNMe₂", "sort": "co-reactant's ligand exchange", "process": "Steps of this sort occur in a co-reactant's half-cycle of atomic layer deposition. These molecules and this surface are one of many combinations that were calculated for comparison, and need not be a working process.", "equation": "O–Sn(iPr)(NMe₂)₂* + H₂O → O–Sn(iPr)(NMe₂)(OH)* + HNMe₂", "notation": "A star marks what is bound to the surface. The atoms before a grafted atom count the surface's hydrogens that its ligands have taken, and it may be bonded to more. iPr is isopropyl and NMe₂ is dimethylamido.", "surface": "α-cristobalite SiO₂(101) with 4.9 single silanols per nm², carrying the product of O–H* + Sn(iPr)(NMe₂)₃ → O–Sn(iPr)(NMe₂)₂* + HNMe₂. Its Sn atom is bonded to one O of the face's own", "molecules": ["Sn(iPr)(NMe₂)₃, tris(dimethylamido)(isopropyl)tin", "H₂O, water", "HNMe₂, dimethylamine"], "series": [{"series": "on several surfaces: first Sn(iPr)(NMe₂)₃ binds at X–H and loses NMe₂ as HNMe₂; and in this step H₂O replaces the grafted group's NMe₂ with OH, releasing HNMe₂", "what_changes": "the surface", "here": "α-cristobalite SiO₂(101) with 4.9 single silanols per nm²"}, {"series": "on α-cristobalite SiO₂(101) with 4.9 single silanols per nm²: first a precursor of Sn binds at O–H and loses NMe₂ as HNMe₂; and in this step H₂O replaces the grafted group's NMe₂ with OH, releasing HNMe₂", "what_changes": "the rest of the precursor", "here": "Sn(iPr)(NMe₂)₃"}, {"series": "on α-cristobalite SiO₂(101) with 4.9 single silanols per nm²: first Sn(iPr)(NMe₂)₃ binds at O–H and loses NMe₂ as HNMe₂; and in this step H₂O replaces the grafted group's L with OH, releasing HL", "what_changes": "which ligand L reacts", "here": "NMe₂"}, {"series": "on α-cristobalite SiO₂(101) with 4.9 single silanols per nm²: first Sn(iPr)(NMe₂)₃ binds at O–H and loses NMe₂ as HNMe₂; and in this step HY replaces the grafted group's NMe₂ with Y, releasing HNMe₂", "what_changes": "the molecule HY", "here": "H₂O"}, {"series": "on α-cristobalite SiO₂(101) with 4.9 single silanols per nm²: first Sn(iPr)(NMe₂)₃ binds at O–H and loses NMe₂ as HNMe₂; and in this step H₂O replaces the grafted group's NMe₂ with OH, releasing HNMe₂, with or without a helper, whose own adsorption counts in energies from the gas", "what_changes": "the helping molecule", "here": "none"}], "method": {"slab": "The slab was cut from the bulk crystal, with two sheets of tetrahedra. Its lowest layers are held at the bulk's places, and their cut bonds are capped with H. Its top was annealed with the learned potential PET-MAD-S 1.6, and r²SCAN+rVV10 then chose among several forms. The cell has r²SCAN+rVV10's own lattice constants. For this record DFT relaxed all but the 40 held atoms of the slab's 140 (SnSi₃₂C₇H₃₄N₂O₆₄), in a periodic cell of 12.86 by 12.86 Å at 99° (1.63 nm²) that is 25 Å high. Any DFT that went into making the slab beforehand, as for its lattice constants, was done in our DFT code, another plane-wave PAW code.", "dft": "Plane-wave PAW DFT in VASP 6.6.1, with a cutoff of 500 eV, the Γ point alone, Gaussian smearing of 0.01 eV and a dipole correction. Each gas is one molecule in a box, at the same cutoff. The PAW datasets are VASP's C_GW_new, H_GW, N_GW_new, O_GW_new, Si and Sn_d, whose projectors are applied in real space on slabs. Structures were converged on r²SCAN+rVV10's own forces, to 0.03 eV/Å unless a doubt says otherwise, by our optimiser, in which a learned potential only chooses the next point. Each energy is then a single point from a fresh start, with its total moment held at a whole number. Where a closed shell on a slab had orbitals that polarise easily, or a narrow gap, a start with opposed moments was tried too, and a triplet if that won, if the gap was narrow or, in r²SCAN+rVV10, if one atom had filled and empty levels close together. A molecule with a small gap was tried at other total moments. Other methods began from r²SCAN+rVV10's moments, and on a slab kept an open shell's total. The lowest state is given, and that search can miss a lower one. The values in HSE06-D3(BJ), rev-vdW-DF2 and RPBE are such single points on r²SCAN+rVV10's structures, and not those methods' own minima or saddles. RPBE has no dispersion term, so can put a state that dispersion binds, as it does a large adsorbed molecule, far too high. The values on a finer k-mesh are single points on the same structures. Short launches in RPBE start each run, seed its spins, and print the charges of r²SCAN+rVV10's orbitals, which they then hold still. Their energies and forces, of which VASP can warn, aren't used.", "search": "Paths were searched with the potential PET-MAD (PET-MAD-S 1.6, learned from r²SCAN without spin), with D3(BJ) added. From 6 choices of reacting atoms it relaxed 224 poses with the bonds half made, tried to climb from 32 of them to saddles, and drove the bonds from 20 other starts, and found 43 paths, repeats included. The choices were of these sorts: at the grafted Sn, with the molecule's hydrogen going straight to the NMe₂; at the grafted Sn, with the molecule's proton passed on by an OH bonded to one Si. A second learned potential made 160 further searches for saddles and relaxed 200 poses of the adsorbed gas. 3 of the lowest paths were then tried in DFT. The record gives one that runs downhill from the gas if there is one, and otherwise the lowest, preferring those without side reactions. Each saddle has a negative curvature in DFT, and was followed down on both sides. A lower path, or another reaction altogether, may exist. Any barrier between the gas and the path's start wasn't searched for in DFT.", "clusters": "A value “on a cluster” is the slab's in HSE06-D3(BJ), plus the named method's less HSE06-D3(BJ)'s on C3H18N2O3SiSn, which is cut from each structure around the reacting atoms, with H on its 8 cut bonds. A gas is its own cluster. Those runs are PySCF's, all-electron and scalar-relativistic (X2C), with density fitting and no counterpoise correction. The functionals are in x2c-TZVPPall with added diffuse functions, and the VV10 and rVV10 terms are evaluated on densities that were converged without them. CCSD(T) is on restricted Hartree–Fock orbitals in x2c-TZVPPall, with a frozen core, and without the empty natural orbitals that MP2 and HSE06 hardly fill. MP2 adds those orbitals and the step to x2c-QZVPPall with diffuse functions, without extrapolating. Whatever the cluster leaves out, such as most of a molecule's binding by dispersion, stays the hybrid's. As a test of the cut, the change from r²SCAN+rVV10 to HSE06-D3(BJ) in the reaction energy differs by 0.00 eV between cluster and slab, or 3% of that value. In six other cases, ωB97M-V's values on a cluster lay a mean 0.07 eV (6%) from its values on the whole slab in our DFT code, mostly binding more, and 0.19 eV (25%) for one adsorption.", "zero_point_terms": "They are harmonic, from the vibrations of 20 atoms at and around the reacting bonds, with all the others held. Each is for r²SCAN+rVV10's own states, and needn't suit a method whose value is between others. DFT's are from central differences of 0.03 Å, which soften the turning of an X–H, so that a free H₂'s or HF's reads up to about 200i cm⁻¹. "}, "known_errors": ["This sort of step missed our check against measurements. Against 4 measured apparent activation energies, of silanes with silica's OH and of water with Al–CH₃, with zero-point terms added, r²SCAN+rVV10 was off by 0.27 eV on average (31% of their mean size), and too low in 2. On the same structures the error was 0.26 eV (30%) in HSE06-D3(BJ), 0.28 eV (33%) in rev-vdW-DF2, 0.48 eV (56%) in RPBE. Of 5 differences over 0.3 eV between those cases, r²SCAN+rVV10 had the right sign in 3, and was off by 0.45 eV (55%) on average. One reference was measured in supercritical CO₂, and one is our slope through two measured rates. No barrier of a metal precursor, or on a nitride, was checked. As a rough test of energies, one molecule's ligand exchanges in r²SCAN+rVV10 released this share of a whole cycle's measured heat, which includes the film's condensation: 72% for Al₂O₃. These checks, and any counts of repeated searches, are from calculations in our DFT code, another code. On our DFT code's structures for 81 cases, VASP's barriers and energies differed from that code's by a mean 0.016 eV in r²SCAN+rVV10 (1.4% of their mean size), by 0.009 eV or less in HSE06-D3(BJ) and RPBE (under 1%), and by 0.031 eV in rev-vdW-DF2 (3%). In the 38 quickest of 64 cases that were repeated whole, r²SCAN+rVV10's values differed by a median 0.013 eV (1%). But three of those searches ended with another path or site, and had values up to fourfold, or 1.5 eV, apart.", "In 97 random steps of this kind, searched with one potential, a second search with twice the tries found a path more than 0.1 eV lower, or one with no barrier, in 16, where barriers averaged 0.9 eV. Three slower ones hadn't ended, and neither search can find a mechanism that wasn't among its routes.", "In our DFT code, a finer k-mesh moved barriers and reaction energies by under 0.01 eV on average (under 1%), and by 0.17 eV at most.", "Energies are electronic ones, extrapolated to no smearing, with no zero-point, thermal or entropy terms and no spin–orbit coupling. They hold for this slab and coverage, and the slab's size wasn't varied for this case."], "reacting_bonds": {"site_and_mechanism": "at the grafted Sn, with the molecule's proton passed on by an OH bonded to one Si", "bonds_to_form": ["Sn112–O141", "H142–O105", "H109–N124"], "bonds_to_break": ["O141–H142", "O105–H109"], "bonds_free_to_break_or_stay": ["Sn112–N124"]}, "outcome": "One saddle was found on the path. The path's largest rise is from the path's end to the products apart.", "values": [{"quantity": "barrier", "definition": "The energy of the saddle less that of the adsorbed complex. The path itself starts 0.06 eV above the latter, and no barrier between those two was calculated.", "eV": {"r²SCAN+rVV10": 0.08, "CCSD(T) on a cluster": 0.28, "HSE06-D3(BJ)": 0.23, "rev-vdW-DF2": 0.14, "RPBE": 0.28, "ωB97M-V on a cluster": 0.23, "r²SCAN+rVV10 on a finer k-mesh": 0.08}, "agreement": "The slab's 3 methods with dispersion span 0.15 eV.", "zero_point_term_to_add_eV": {"r²SCAN+rVV10": -0.06}}, {"quantity": "saddle's energy from the gas", "definition": "The energy of the saddle less that of the reactants apart. It's negative where the saddle lies below the gas's level.", "eV": {"r²SCAN+rVV10": -0.63, "CCSD(T) on a cluster": -0.38, "HSE06-D3(BJ)": -0.45, "rev-vdW-DF2": -0.51, "RPBE": -0.05, "ωB97M-V on a cluster": -0.43, "r²SCAN+rVV10 on a finer k-mesh": -0.63}, "agreement": "The slab's 3 methods with dispersion agree on the sign, and span 0.18 eV, or 29% of r²SCAN+rVV10's value. RPBE, without dispersion, has the same sign as r²SCAN+rVV10.", "zero_point_term_to_add_eV": {"r²SCAN+rVV10": 0.06}}, {"quantity": "reverse barrier", "definition": "The energy of the saddle less that of the path's end.", "eV": {"r²SCAN+rVV10": 0.24, "CCSD(T) on a cluster": 0.28, "HSE06-D3(BJ)": 0.22, "rev-vdW-DF2": 0.2, "RPBE": 0.29, "ωB97M-V on a cluster": 0.27, "r²SCAN+rVV10 on a finer k-mesh": 0.24}, "agreement": "The slab's 3 methods with dispersion span 0.04 eV, or 17% of r²SCAN+rVV10's value.", "zero_point_term_to_add_eV": {"r²SCAN+rVV10": -0.13}}, {"quantity": "largest rise", "definition": "Each method's own largest rise from one state to a later one, between the reactants and the products, among the states that it calculated. In r²SCAN+rVV10 it's from the path's end to the products apart.", "eV": {"r²SCAN+rVV10": 0.74, "CCSD(T) on a cluster": 0.6, "HSE06-D3(BJ)": 0.59, "rev-vdW-DF2": 0.65, "RPBE": 0.28, "ωB97M-V on a cluster": 0.58, "r²SCAN+rVV10 on a finer k-mesh": 0.74}, "agreement": "The slab's 3 methods with dispersion span 0.15 eV, or 20% of r²SCAN+rVV10's value.", "zero_point_term_to_add_eV": {"r²SCAN+rVV10": -0.1}}, {"quantity": "adsorption energy", "definition": "The energy of the adsorbed complex less that of the reactants apart. It's negative where the gas binds, before it reacts. Only places near the reacting sites were searched.", "eV": {"r²SCAN+rVV10": -0.71, "CCSD(T) on a cluster": -0.65, "HSE06-D3(BJ)": -0.68, "rev-vdW-DF2": -0.65, "RPBE": -0.33, "ωB97M-V on a cluster": -0.66, "r²SCAN+rVV10 on a finer k-mesh": -0.71}, "agreement": "The slab's 3 methods with dispersion agree on the sign, and span 0.06 eV, or 8% of r²SCAN+rVV10's value. RPBE, without dispersion, has the same sign as r²SCAN+rVV10.", "zero_point_term_to_add_eV": {"r²SCAN+rVV10": 0.12}}, {"quantity": "reaction energy", "definition": "The energy of the products apart less that of the reactants apart. It's negative where the step releases energy. The surface after was relaxed from this path's end, and may not be in its lowest form.", "eV": {"r²SCAN+rVV10": -0.13, "CCSD(T) on a cluster": -0.06, "HSE06-D3(BJ)": -0.09, "rev-vdW-DF2": -0.06, "RPBE": -0.59, "ωB97M-V on a cluster": -0.12, "r²SCAN+rVV10 on a finer k-mesh": -0.13}, "agreement": "The slab's 3 methods with dispersion agree on the sign, and span 0.07 eV, or 54% of r²SCAN+rVV10's value. RPBE, without dispersion, has the same sign as r²SCAN+rVV10.", "zero_point_term_to_add_eV": {"r²SCAN+rVV10": 0.09}}, {"quantity": "reaction energy to the lowest product found", "definition": "The same equation's energy, to the lowest product of a separate search over sites and conformers, which a learned potential proposed and DFT relaxed. No path to that product was calculated. This case's series take this value. Its route or site, before it relaxed: at the grafted Sn, with the molecule's hydrogen going straight to the NMe₂. In it Sn112 is bonded to O98, O141, N133 and C114; O141 is bonded to H143 and Sn112.", "eV": {"r²SCAN+rVV10": -0.36, "HSE06-D3(BJ)": -0.29, "rev-vdW-DF2": -0.28, "RPBE": -0.79, "r²SCAN+rVV10 on a finer k-mesh": -0.36}, "agreement": "The slab's 3 methods with dispersion agree on the sign, and span 0.08 eV, or 22% of r²SCAN+rVV10's value. RPBE, without dispersion, has the same sign as r²SCAN+rVV10."}, {"quantity": "reaction energy before anything leaves", "definition": "The energy of the path's end less that of the reactants apart.", "eV": {"r²SCAN+rVV10": -0.87, "CCSD(T) on a cluster": -0.66, "HSE06-D3(BJ)": -0.66, "rev-vdW-DF2": -0.71, "RPBE": -0.34, "ωB97M-V on a cluster": -0.71, "r²SCAN+rVV10 on a finer k-mesh": -0.87}, "agreement": "The slab's 3 methods with dispersion agree on the sign, and span 0.21 eV, or 24% of r²SCAN+rVV10's value. RPBE, without dispersion, has the same sign as r²SCAN+rVV10.", "zero_point_term_to_add_eV": {"r²SCAN+rVV10": 0.19}}, {"quantity": "desorption energy of what leaves", "definition": "The energy of the products apart less that of the path's end. It includes the surface's relaxation afterwards, and no barrier to it was searched for.", "eV": {"r²SCAN+rVV10": 0.74, "CCSD(T) on a cluster": 0.6, "HSE06-D3(BJ)": 0.58, "rev-vdW-DF2": 0.65, "RPBE": -0.25, "ωB97M-V on a cluster": 0.58, "r²SCAN+rVV10 on a finer k-mesh": 0.74}, "agreement": "The slab's 3 methods with dispersion agree on the sign, and span 0.16 eV, or 22% of r²SCAN+rVV10's value. RPBE, without dispersion, has the opposite sign to r²SCAN+rVV10.", "zero_point_term_to_add_eV": {"r²SCAN+rVV10": -0.1}}], "rate_constants": {"about": "log₁₀ of rates in s⁻¹ over one saddle at one site, by harmonic transition-state theory. Each takes its method's energies, and r²SCAN+rVV10's quantum vibrations of the atoms that the zero-point terms cover, with those under 50 cm⁻¹ raised to that. The spread is that of the methods with dispersion. It isn't the whole error, since tunnelling, other paths, anharmonic motion and the other atoms' entropy are left out. None is given where a barrier is too low for the theory, or from a molecule that the method binds by under 3kT. They haven't been checked against measurements, and aren't rates of growth or etching.", "tables": [{"of": "From the gas over the saddle. It's for a free site and an ideal gas at 1 Torr, and holds while adsorbed molecules mostly desorb again. None is given where they would mostly fill the site. The products lie above this saddle, so the whole step can be far slower.", "rates": [{"celsius": 300, "log10_per_second": {"r²SCAN+rVV10": null, "CCSD(T) on a cluster": 4.6, "HSE06-D3(BJ)": null, "rev-vdW-DF2": null, "RPBE": 1.7, "ωB97M-V on a cluster": null}}, {"celsius": 400, "log10_per_second": {"r²SCAN+rVV10": null, "CCSD(T) on a cluster": 4.2, "HSE06-D3(BJ)": 4.7, "rev-vdW-DF2": null, "RPBE": 1.7, "ωB97M-V on a cluster": 4.6}}]}, {"of": "From the adsorbed complex over the saddle. The molecule can desorb instead, so this doesn't rank gases by how readily they react. The products lie above this saddle, so the whole step can be far slower.", "rates": [{"celsius": 100, "log10_per_second": {"r²SCAN+rVV10": null, "CCSD(T) on a cluster": 9.4, "HSE06-D3(BJ)": 10.1, "rev-vdW-DF2": 11.3, "RPBE": 9.3, "ωB97M-V on a cluster": 10.1}}, {"celsius": 200, "log10_per_second": {"r²SCAN+rVV10": null, "CCSD(T) on a cluster": 10.0, "HSE06-D3(BJ)": 10.5, "rev-vdW-DF2": 11.5, "RPBE": 10.0, "ωB97M-V on a cluster": 10.5}}, {"celsius": 300, "log10_per_second": {"r²SCAN+rVV10": null, "CCSD(T) on a cluster": 10.4, "HSE06-D3(BJ)": 10.8, "rev-vdW-DF2": 11.6, "RPBE": 10.4, "ωB97M-V on a cluster": 10.8}}, {"celsius": 400, "log10_per_second": {"r²SCAN+rVV10": null, "CCSD(T) on a cluster": 10.7, "HSE06-D3(BJ)": 11.0, "rev-vdW-DF2": 11.7, "RPBE": 10.6, "ωB97M-V on a cluster": 11.0}}]}, {"of": "Backwards from the path's end over the saddle. The molecule can desorb instead, so this doesn't rank gases by how readily they react.", "rates": [{"celsius": 100, "log10_per_second": {"r²SCAN+rVV10": 11.1, "CCSD(T) on a cluster": 10.4, "HSE06-D3(BJ)": 11.3, "rev-vdW-DF2": 11.5, "RPBE": null, "ωB97M-V on a cluster": 10.5}, "spread_in_decades": 1.1}, {"celsius": 200, "log10_per_second": {"r²SCAN+rVV10": 11.4, "CCSD(T) on a cluster": 10.9, "HSE06-D3(BJ)": 11.6, "rev-vdW-DF2": 11.8, "RPBE": null, "ωB97M-V on a cluster": 11.0}, "spread_in_decades": 0.9}, {"celsius": 300, "log10_per_second": {"r²SCAN+rVV10": 11.6, "CCSD(T) on a cluster": 11.2, "HSE06-D3(BJ)": 11.8, "rev-vdW-DF2": 11.9, "RPBE": null, "ωB97M-V on a cluster": 11.3}, "spread_in_decades": 0.7}, {"celsius": 400, "log10_per_second": {"r²SCAN+rVV10": 11.8, "CCSD(T) on a cluster": 11.4, "HSE06-D3(BJ)": 11.9, "rev-vdW-DF2": 12.1, "RPBE": null, "ωB97M-V on a cluster": 11.5}, "spread_in_decades": 0.7}]}]}, "notes": ["HSE06-D3(BJ)'s exact exchange is on VASP's coarser grid (PRECFOCK = Fast). "], "states": {"about": "All of these are r²SCAN+rVV10's, unless a key names another method. An atom's number is its place in the cell, and a bonded neighbour is any atom within about 1.3 times the sum of the covalent radii, which at a saddle can be a mere contact. Energies count from the surface before the step, with any arriving gas far away. An imaginary wavenumber is from DFT's curvature along a direction that the optimiser's model gave, so its size is roughly a lower limit. Stiff vibrations are the harmonic ones above 1300 cm⁻¹, of the atoms around the reacting bonds alone. A slab's gap and edges are those of the whole thin slab at its k-points, surface states and underside included, so they aren't the material's own. Where a molecule has no bound empty level, its LUMO is a state of its box. The dipole is the whole cell's, and is positive where its positive end is on top. Bader's charges are from VASP's smooth valence density, in basins that critic2 found, and in tests lay up to 0.23 e from those of our DFT code (about 6% of Si's, and 10% of H's). ", "in_order": [{"state": "the surface before the step", "is": "a minimum", "lengths_Å": {"H109–N124": 1.66, "O105–H109": 1.01, "Sn112–N124": 2.07}, "bonded_neighbours_Å": {"O105": "H109 1.01, Si82 1.61", "H109": "O105 1.01", "Sn112": "O98 1.97, N133 2.06, N124 2.07, C114 2.18", "N124": "C125 1.46, C123 1.47, Sn112 2.07"}, "bader_charges_e": {"O105": -1.5, "H109": 0.66, "Sn112": 1.94, "N124": -1.26}, "gap_eV": {"r²SCAN+rVV10": 4.06, "HSE06-D3(BJ)": 5.01}, "band_edges_from_the_vacuum_eV": {"r²SCAN+rVV10": {"highest_filled": -5.44, "lowest_empty": -1.37}, "HSE06-D3(BJ)": {"highest_filled": -6.09, "lowest_empty": -1.08}}, "dipole_e_Å": 0.89}, {"state": "the arriving gas", "is": "a molecule of H₂O", "lengths_Å": {"O141–H142": 0.96}, "stiff_vibrations_per_cm": [1629, 3778, 3882], "bonded_neighbours_Å": {"O141": "H142 0.96, H143 0.96", "H142": "O141 0.96"}, "bader_charges_e": {"O141": -1.25, "H142": 0.62}, "homo_lumo_gap_eV": {"r²SCAN+rVV10": 7.19, "HSE06-D3(BJ)": 7.95}}, {"state": "the adsorbed complex", "is": "a minimum off the path, the lowest that was found with the gas whole, which may lie at another site", "energy_eV": -0.71, "lengths_Å": {"O141–H142": 0.98, "O141–H111": 1.66, "H142–O105": 1.86}, "bonded_neighbours_Å": {"O105": "H109 1.02, Si82 1.61", "H111": "O107 1.00", "O141": "H143 0.97, H142 0.98", "H142": "O141 0.98"}, "bader_charges_e": {"O105": -1.52, "H111": 0.69, "O141": -1.35, "H142": 0.68, "sum over the atoms from the gas": 0.0}, "gap_eV": {"r²SCAN+rVV10": 4.08, "HSE06-D3(BJ)": 5.04}, "dipole_e_Å": 0.75}, {"state": "the path's start", "is": "a minimum", "energy_eV": -0.65, "lengths_Å": {"Sn112–O141": 2.76, "H142–O105": 1.66, "H109–N124": 1.59, "O141–H142": 0.99, "O105–H109": 1.03, "Sn112–N124": 2.09}}, {"state": "the saddle", "is": "a saddle", "energy_eV": -0.63, "lengths_Å": {"Sn112–O141": 2.58, "H142–O105": 1.55, "H109–N124": 1.32, "O141–H142": 1.02, "O105–H109": 1.16, "Sn112–N124": 2.12}, "angles_deg": {"H142–O141–Sn112": 98, "N124–Sn112–O141": 76, "O141–H142–O105": 166, "H109–O105–H142": 82, "O105–H109–N124": 166, "Sn112–N124–H109": 105}, "imaginary_wavenumber_per_cm": 340, "bonded_neighbours_Å": {"O105": "H109 1.16, Si82 1.60", "H109": "O105 1.16, N124 1.32", "Sn112": "O98 1.97, N133 2.10, N124 2.12, C114 2.18", "N124": "H109 1.32, C123 1.47, C125 1.47, Sn112 2.12", "O141": "H143 0.97, H142 1.02", "H142": "O141 1.02"}, "bader_charges_e": {"O105": -1.5, "H109": 0.6, "Sn112": 2.01, "N124": -1.24, "O141": -1.34, "H142": 0.69}, "gap_eV": {"r²SCAN+rVV10": 4.01, "HSE06-D3(BJ)": 4.99}, "dipole_e_Å": 0.96}, {"state": "the path's end", "is": "a minimum", "energy_eV": -0.87, "lengths_Å": {"Sn112–O141": 2.16, "H142–O105": 1.02, "H109–N124": 1.04, "O141–H142": 1.55, "O105–H109": 1.67, "Sn112–N124": 2.27}, "bonded_neighbours_Å": {"O105": "H142 1.02, Si82 1.62", "H109": "N124 1.04", "Sn112": "O98 1.98, O141 2.16, N133 2.12, N124 2.27, C114 2.18", "N124": "H109 1.04, C125 1.48, C123 1.48, Sn112 2.27", "O141": "H143 0.97, Sn112 2.16", "H142": "O105 1.02"}, "bader_charges_e": {"O105": -1.52, "H109": 0.53, "Sn112": 2.08, "N124": -1.22, "O141": -1.3, "H142": 0.69}, "gap_eV": {"r²SCAN+rVV10": 3.82, "HSE06-D3(BJ)": 4.76}, "dipole_e_Å": 1.0}, {"state": "the surface after the step", "is": "a minimum", "lengths_Å": {"Sn112–O141": 2.03, "H142–O105": 0.98, "O141–H142": 1.71}, "stiff_vibrations_per_cm": [3039, 3343, 3583], "bonded_neighbours_Å": {"O105": "H142 0.98, Si82 1.61", "Sn112": "O98 1.95, O141 2.03, N133 2.05, C114 2.18", "O141": "H143 0.98, Sn112 2.03", "H142": "O105 0.98"}, "bader_charges_e": {"O105": -1.52, "Sn112": 1.99, "O141": -1.29, "H142": 0.7}, "gap_eV": {"r²SCAN+rVV10": 3.84, "HSE06-D3(BJ)": 4.79}, "band_edges_from_the_vacuum_eV": {"r²SCAN+rVV10": {"highest_filled": -5.79, "lowest_empty": -1.95}, "HSE06-D3(BJ)": {"highest_filled": -6.44, "lowest_empty": -1.64}}, "dipole_e_Å": 0.75}, {"state": "the leaving gas", "is": "a molecule of C₂H₇N", "lengths_Å": {"H109–N124": 1.01}, "bonded_neighbours_Å": {"H109": "N124 1.01", "N124": "H109 1.01, C125 1.45, C123 1.45"}, "bader_charges_e": {"H109": 0.39, "N124": -1.14}, "homo_lumo_gap_eV": {"r²SCAN+rVV10": 5.13, "HSE06-D3(BJ)": 5.61}}]}, "structures": {"about": "Positions in Å of the reacting groups and the atoms that hold them, with the vacuum along +z. The slab is periodic in its plane, so two bonded atoms may be printed a cell apart. The minima and saddles are r²SCAN+rVV10's.", "the path's start": "Si82 3.43 2.75 12.81; O98 3.30 -1.36 13.83; O105 3.16 2.18 14.29; H109 3.76 1.60 14.89; Sn112 3.60 -1.23 15.79; C114 2.00 -2.26 16.85; C123 5.66 1.01 16.27; N124 4.23 0.73 16.14; C125 3.49 1.41 17.21; H126 6.04 0.81 17.29; H127 5.83 2.08 16.08; H128 6.25 0.44 15.56; H129 2.42 1.21 17.12; H130 3.64 2.49 17.12; H131 3.82 1.10 18.21; N133 5.29 -2.46 15.81; O141 1.44 0.33 15.06; H142 1.99 1.09 14.73; H143 1.36 -0.23 14.27", "the saddle": "Si82 3.42 2.74 12.83; O98 3.32 -1.38 13.82; O105 3.16 2.15 14.29; H109 3.78 1.53 15.05; Sn112 3.54 -1.13 15.76; C114 1.99 -2.14 16.91; C123 5.66 1.15 16.14; N124 4.22 0.85 16.09; C125 3.52 1.51 17.21; H126 6.06 0.99 17.15; H127 5.81 2.20 15.88; H128 6.21 0.53 15.44; H129 2.44 1.34 17.13; H130 3.70 2.59 17.16; H131 3.87 1.15 18.18; N133 5.28 -2.29 15.87; O141 1.54 0.32 15.03; H142 2.07 1.11 14.66; H143 1.38 -0.21 14.23", "the path's end": "Si82 3.43 2.80 12.78; O98 3.38 -1.47 13.80; O105 3.23 2.25 14.29; H109 3.97 1.44 15.55; Sn112 3.29 -1.09 15.74; C114 1.84 -2.21 16.91; C123 5.67 1.11 16.55; N124 4.22 0.88 16.39; C125 3.45 1.47 17.50; H126 5.98 0.86 17.56; H127 5.88 2.17 16.37; H128 6.24 0.50 15.83; H129 2.39 1.40 17.29; H130 3.72 2.52 17.64; H131 3.67 0.92 18.43; N133 5.14 -2.11 15.98; O141 1.80 0.30 15.04; H142 2.54 1.53 14.47; H143 1.56 -0.15 14.22"}, "run_times": ["search for the lowest product with the learned potential PET-MAD and D3(BJ), 2 runs (143 to 150 atoms): 375 to 645 s each on 16 vCPUs (Intel Xeon).", "first guesses at the step's saddles with the learned potential PET-MAD and D3(BJ), 2 runs (143 to 150 atoms): 744 to 874 s each on 16 vCPUs (AMD EPYC).", "relaxations with a learned potential, and not DFT, 3 runs (133 to 143 atoms): 28 to 58 s each on one shared H100.", "checks of the proposed structures with the learned potential PET-MAD and D3(BJ), 3 runs (143 to 150 atoms): 61 to 516 s each on 8 vCPUs (AMD EPYC, Intel Xeon).", "search for the step's paths with the learned potential PET-MAD and D3(BJ) (143 atoms): 7,980 s on 16 vCPUs (AMD EPYC).", "searches for saddles and their ends with a learned potential, and not DFT, 3 runs (143 atoms): 22 to 274 s each on one shared H100.", "single points of a molecule or a capped cluster in HSE06-D3(BJ), ωB97M-V, r²SCAN+rVV10, in a triple-zeta basis, in PySCF, 4 runs (3 to 25 atoms): 15 to 195 s each on 8 vCPUs (AMD EPYC).", "CCSD(T) of a molecule or a capped cluster in a triple-zeta basis, with MP2 in a quadruple-zeta one, in PySCF, 2 runs (18 to 25 atoms): 490 to 1,998 s each on 16 vCPUs (AMD EPYC).", "CCSD(T) of a molecule or a capped cluster in a triple-zeta basis, with MP2 in a quadruple-zeta one, in PySCF, 2 runs (3 to 10 atoms): 9 to 26 s each on 8 vCPUs (AMD EPYC).", "single points of a molecule or a capped cluster in HSE06-D3(BJ), ωB97M-V, r²SCAN+rVV10, in a triple-zeta basis, in PySCF, 3 runs (28 atoms): 194 to 216 s each on 16 vCPUs (AMD EPYC, Intel Xeon).", "CCSD(T) of a molecule or a capped cluster in a triple-zeta basis, with MP2 in a quadruple-zeta one, in PySCF, in which at least one calculation stopped for want of memory, 3 runs (28 atoms): 95 to 107 s each on 16 vCPUs (AMD EPYC, Intel Xeon).", "CCSD(T) of a molecule or a capped cluster in a triple-zeta basis, with MP2 in a quadruple-zeta one, in PySCF, 3 runs (28 atoms): 1,340 to 2,604 s each on 32 vCPUs (AMD EPYC, Intel Xeon)."]}